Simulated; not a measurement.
{"formula": "Nb2Fe3Rh", "space_group": "P6_3/mmc", "property": "relaxed structure and formation energy", "method": {"name": "r²SCAN", "program": "dft", "known_error": "On magnetic metals in our tests, it missed measured formation enthalpies by 0.08 eV per atom and volumes by 2% on average. Its competing phases and elements may have used any of our builds. Put on one zero, their energies agreed within 0.13 meV per atom in nine of ten, but about one magnetic run in fifty ended in another state."}, "notes": ["A learned potential took the relaxation's first steps, and DFT finished it. No distortion of lower symmetry was looked for, except any that an order of spins or orbitals brings, so the crystal may be unstable against one.", "The hull is built from a list of measured and predicted phases of these elements, in the same method. Most of those were relaxed by a learned potential and then loosely by DFT, which in a few left the potential's cell as it was.", "In our tests the cohesive energies of 22 transition metals missed by 0.4 eV per atom on average, and a compound carries its elements' errors in proportion.", "The states at the Fermi level are averaged over about 0.1 eV.", "The formation energy is relative to bcc Nb, ferromagnetic bcc Fe and fcc Rh.", "Our list of phases has no other structure of this formula, so none was compared.", "r²SCAN puts the magnetic metals Cr, Fe and Co too low in energy beside many of their compounds, so one that has been made can seem unstable, most of all where that element is among its competing phases. In our tests, the formation energies of CoSb, Co₂P, Zr₂Co, HfCo₂, FeGe, FeSi and Cr₃Si lay about 0.1 to 0.2 eV per atom above measured ones, but those of Pt's alloys with Cr or Fe (CrPt₃, FePt, FePt₃ and Fe₃Pt) lay about as far below.", "r²SCAN can give a metal moments that are too large, or that the real one lacks, and can choose the wrong order."], "values": {"formation_energy_eV_per_atom": -0.123, "energy_above_hull_meV_per_atom": 59, "cohesive_energy_eV_per_atom": 5.51, "band_gap_eV": 0.0, "states_at_fermi_level_per_eV_per_atom": 1.01, "unenhanced_sommerfeld_coefficient_mJ_per_K2_per_mol_of_atoms": 2.37, "density_g_per_cm3": 8.9, "volume_Å3_per_atom": 14.2, "magnetic_order": "antiferromagnetic", "kind_of_order_is_decided_in_this_method": true, "net_moment_μB_per_formula_unit": 0.0, "dimensions_of_bonding": 3, "is_polar": false, "nearest_neighbours_Å": {"Fe–Fe": 2.36, "Fe–Rh": 2.51, "Nb–Fe": 2.85}, "neighbours": {"Nb": "9 Fe (3 at 2.85 and 6 at 2.92 Å), 3 Rh at 2.88 Å and 4 Nb (3 at 2.99 and 1 at 3.13 Å)", "Fe": "4 Fe (2 at 2.36 and 2 at 2.55 Å), 2 Rh at 2.51 Å and 6 Nb (2 at 2.85 and 4 at 2.92 Å) [icosahedron]", "Rh": "6 Fe at 2.51 Å and 6 Nb at 2.88 Å [icosahedron]"}, "lowest_mixture_of_other_formulas": [{"formula": "Nb2Rh", "space_group": "P4_2/mnm", "share_of_atoms": 0.5, "formation_energy_eV_per_atom": -0.365, "structure_is_from": "Alexandria"}, {"formula": "Fe", "share_of_atoms": 0.5}], "energy_above_that_mixture_meV_per_atom": 59}, "structure": {"cell": {"a": 4.918, "c": 8.134}, "sites": [["Nb", "4f", "1/3", "2/3", 0.0574], ["Fe", "6h", 0.8269, 0.6538, 0.25], ["Rh", "2a", 0, 0, 0]], "relaxed_in": "r²SCAN", "before_relaxation": {"source": "a calculated one from the Alexandria database", "space_group": "P6_3/mmc", "cell": {"a": 4.815, "c": 8.248}, "sites": [["Nb", "4f", "1/3", "2/3", 0.072], ["Fe", "6h", 0.828, 0.656, 0.25], ["Rh", "2a", 0, 0, 0]]}}, "run_times": {"relaxation_and_ground_state": ["The learned potential PET-OMat, first guess at the structure, which DFT may not use (12 atoms): 8 s on 4 vCPUs (Intel Xeon).", "r²SCAN single point (12 atoms, 75 k-points, spin-polarised): 34 s on 4 vCPUs (Intel Xeon).", "r²SCAN relaxation, 3 runs (12 atoms, 320 k-points, spin-polarised): from 11 s (5 steps) to 66 s (6 steps) on 16 vCPUs, summing to 1.7 min.", "r²SCAN single point, 5 runs (12 atoms, light settings): from 14 s (320 k-points) to 39 s (320 k-points, spin-polarised) on 4 vCPUs (Intel Xeon), summing to 2.4 min.", "r²SCAN single point, 13 runs (spin-polarised): from 8 s to 68 s (both of those: 12 atoms, 320 k-points, light settings) on 16 vCPUs, summing to 3.9 min.", "r²SCAN single point with band energies (12 atoms, 600 k-points, bands at 128 k-points, spin-polarised): 67 s on 16 vCPUs (Intel Xeon).", "Together these used 2.0 vCPU-hours."]}}